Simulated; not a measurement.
{"formula": "Li2Cr(CO3)(PO4)", "space_group": "P2_1", "property": "altermagnetism and spin splitting", "method": {"name": "r²SCAN+U (U = 1 eV on Cr)", "program": "dft", "known_error": "Its classing of a given order agreed with a second analysis for all 137 antiferromagnets in our tests, so it is as sure as the calculated order and structure."}, "notes": ["These values belong to the calculated collinear order, which may well not be the real one, and another order would have others.", "In the calculated order, spins are opposed in half of the Cr–Cr pairs at 4.88 Å and in all at 4.98 Å. The real crystal's pattern can be another.", "The remaining notes are on the crystal's structure and ground state.", "In our tests on oxides, the gap in r²SCAN with a U missed measured ones by 0.5 eV on average, and was about as often too wide as too narrow.", "r²SCAN+U can choose the wrong magnetic order, or give one to a crystal that really has none."], "values": {"is_altermagnet": false, "largest_spin_moment_within_a_sphere_μB": 2.44, "best_other_order_less_best_altermagnet_meV_per_magnetic_atom": -0.7}, "structure": {"cell": {"a": 4.977, "b": 6.304, "c": 8.227, "beta": 95.97}, "sites": [["Li", "2a", 0.2086, 0, 0.0999], ["Li", "2a", 0.2642, 0.2806, 0.7221], ["Cr", "2a", 0.2054, 0.4919, 0.3237], ["C", "2a", 0.3261, 0.4923, 0.047], ["P", "2a", 0.2707, 0.9954, 0.4176], ["O", "2a", 0.0738, 0.4901, 0.0782], ["O", "2a", 0.1341, 0.0141, 0.5733], ["O", "2a", 0.1635, 0.8073, 0.3074], ["O", "2a", 0.2094, 0.1838, 0.3009], ["O", "2a", 0.4002, 0.4645, 0.908], ["O", "2a", 0.4216, 0.467, 0.5392], ["O", "2a", 0.4952, 0.5199, 0.1764]], "relaxed_in": "r²SCAN+U (U = 1 eV on Cr)", "starting_structure": "a calculated one from the Materials Project"}, "ground_state": {"method": "r²SCAN+U", "program": "dft", "energy_above_hull_meV_per_atom": 27, "magnetic_order": "antiferromagnetic"}, "notes_on_the_results": {"notes": ["It isn't an altermagnet, since a translation takes one spin's atoms to the other's, which makes the two spins' bands the same at every k-point. Of the orders that were searched, the best altermagnet lies 0.7 meV per Cr higher. That compares the best order of each sort on the structure and k-points of the search's rougher runs, and so leaves out what each gains by relaxing. The two oppose about the same shares of the near pairs of spins, so a list of orders by those shares may show them as one."]}}